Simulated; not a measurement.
{"formula": "TbRhIn5", "space_group": "P4/mmm", "property": "electric field gradients and quadrupole couplings", "method": {"name": "r²SCAN", "program": "our DFT code", "known_error": "In our tests on 74 crystals, 83 quadrupole couplings of various elements lay typically 10% from the measured ones, and within 25% four times in five, though small ones can be far off."}, "notes": ["The gradients are for atoms at rest. Vzz is the tensor's principal value of largest size. A coupling is the size of eQVzz/h, for the isotope's tabulated quadrupole moment Q (Stone, IAEA, INDC(NDS)-0833, 2021). A site's number counts its element's sites in the structure's order.", "Spin–orbit coupling is left out, which can move the gradients at and beside In. In our tests it moved some heavy elements' by next to nothing, and Bi's in Bi₂Se₃ by over half.", "In our tests on five metals of lanthanides with 4f in the core, each relaxed in both codes, our DFT code's and VASP's gradients at atoms other than the lanthanide and Pt differed by up to a quarter, and small ones and their asymmetries by more.", "Any hyperfine field from the 4f moments of Tb is left out.", "The remaining notes are on the crystal's structure and ground state.", "Tb is calculated as trivalent, with its 4f electrons held in the core, so their moment and levels are left out. Its PAW file is pslibrary's, regenerated with an added f projector that was set by agreement with VASP."], "caution": "Some of these results are doubtful; see the notes after them.", "values": {"sites": {"Tb": {"Vzz_1e21_V_per_m2": null}, "Rh": {"Vzz_1e21_V_per_m2": -0.19, "asymmetry": 0.0}, "In1": {"Vzz_1e21_V_per_m2": 7.96, "asymmetry": 0.0, "Vzz_axis": "along c", "isotope": "115In", "quadrupole_coupling_size_MHz": 149, "highest_NQR_line_MHz": 24.8}, "In2": {"Vzz_1e21_V_per_m2": 20.1, "asymmetry": 0.46, "Vzz_axis": "at right angles to c", "isotope": "115In", "quadrupole_coupling_size_MHz": 376, "highest_NQR_line_MHz": 61.5}}}, "structure": {"cell": {"a": 4.627, "c": 7.445}, "sites": [["Tb", "1a", 0, 0, 0], ["Rh", "1b", 0, 0, 0.5], ["In", "1c", 0.5, 0.5, 0], ["In", "4i", 0, 0.5, 0.3016]], "relaxed_in": "r²SCAN", "starting_structure": "a measured one from the Crystallography Open Database"}, "ground_state": {"method": "r²SCAN", "program": "our DFT code", "energy_above_hull_meV_per_atom": 0, "magnetic_order_without_4f_moments": "none"}, "notes_on_the_results": {"notes": ["In 10²¹ V/m², Vzz comes out as −2.04 (asymmetry 0.00) at Tb. That isn't given as a value, since the 4f electrons are frozen as a round shell, which leaves out their own gradient.", "By Löwdin's projections, In1's p orbital along the axis of Vzz holds 0.63 electrons, and the two across it 0.74 each on average; In2's p orbital along the axis of Vzz holds 0.51 electrons, and the two across it 0.74 each on average. These counts move charge from anions to cations, so they compare only between sites with like neighbours, and to about 0.03 electron. In our tests such counts followed large changes of a gradient, but not always those of about 10%.", "At Rh, a coarser mesh of k-points may change the gradient by up to a quarter, or by 0.04 × 10²¹ V/m² where it is small."]}, "run_times": {"this_property": ["Our DFT code, r²SCAN single point with electric field gradients (7 atoms, 2,592 k-points): 12 s on 16 vCPUs (AMD EPYC).", "Our DFT code, r²SCAN single point with electric field gradients (7 atoms, 1,210 k-points): 24 s on 4 vCPUs (AMD EPYC).", "Our DFT code, r²SCAN single point (7 atoms, 576 k-points): 21 s on 4 vCPUs (AMD EPYC).", "Together these used 6.2 vCPU-minutes."]}}